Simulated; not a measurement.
{"material": "I4₁md TaAs(001) on Pm-3m YAg(100)", "family": "joints between two conductors", "design": {"substrate": "YAg", "film": "TaAs", "fit": 1}, "method": "One abrupt interface between two stoichiometric slabs in vacuum, at 0 K, with the film strained to the substrate. Indices are on the axes of each space group's standard setting. Each crystal was relaxed beforehand in r²SCAN+rVV10 in VASP. The learned potential PET-MAD ranked its faces and endings, and with D3 chose the arrangement, and but for magnetic metals and some other magnets set the film's thinning and inner displacements and each slab's far face, which DFT holds as they are. On earlier builds of our DFT code (PAW, 480 eV, dipole correction), r²SCAN+rVV10 first relaxed up to 6 Å on each side of the interface, and the same atoms of each slab alone, for up to three pairs of endings. The reported pair is the one that then had the highest work of separation less the cost of its two cuts, which is the potential's less what the bare slabs gain in DFT. The (001) of TaAs is cut with its metal outermost. Wherever its bare slab's outer plane isn't yet wholly of As, the method starts that slab again with its outer bilayer slid and turned over, so that each Ta lies over an atom of As in the next bilayer, and each As over one of Ta. The film is then joined to the substrate again. PET-MAD, with D3, tries 48 placings of the two relaxed slabs as rigid bodies, and r²SCAN+rVV10 relaxes the best. That cell ends 0.95 J/m² below the first, so it's reported, and its positions from the learned potential are that placing's. In the reported joined cell, TaAs's outer plane is wholly of As. The other bare slab is the search's own, and may not be its lowest.", "check_against_measurements": {"summary": "The works were compared with published values for 30 pairs. The 6 pairs of solid elements, whose values rest on estimated surface energies, were 0.27 J/m² off (root mean square), but the 24 of a metal on a carbide, nitride or boride, mostly measured as liquid drops and then raised by 28% (the median by which the solid metals' calculated surface energies exceed their liquids' measured surface tensions), were 1.3 J/m² too high on average, and their differences hardly beat predicting none (1.15 against 1.26 J/m²). The work functions of 41 faces, nearly all of elements, were 0.31 eV off, and 0.11 eV too low on average. Works between other compounds, and the distance, are unchecked. About a fifth of the library was added after this comparison: most of its magnets, ordered alloys and semimetals, every crystal of over 24 atoms, and those with Pr, Nd or a noble gas.", "properties": {"work of separation": {"bar": "missed, with an error in a change of 1.18 J/m², against a bar of 0.45 and 1.44 for predicting no change", "least_change_taken_as_resolved": "1.45 J/m²"}, "contact potential": {"bar": "missed, with an error in a change of 0.41 eV, against a bar of 0.30 and 0.82 for predicting no change", "least_change_taken_as_resolved": "0.45 eV"}}}, "warnings": ["Nothing tests how far the two crystals would react in time, or whether this interface could be grown. Other faces, endings or oxygen contents can give very different values."], "caution": "Some of these results are doubtful; see the notes after them.", "substrate": {"formula": "YAg", "space_group": "Pm-3m", "lattice_lengths_A": [3.61, 3.61, 3.61], "face": "(100)", "cells_in_the_ending": 1, "outer_planes_before_relaxing": "Y, Ag at 1.8 Å", "on_the_relaxed_bare_face": "each element's outermost atom lies at a depth of 0.0 Å for Y and 1.6 Å for Ag", "bare_work_function_eV": 3.33}, "film": {"formula": "TaAs", "space_group": "I4_1md", "lattice_lengths_A": [3.437, 3.437, 11.67], "face": "(001)", "cells_in_the_ending": 1, "outer_planes_before_relaxing": "Ta, As at 1.0 Å, Ta at 2.9 Å", "on_the_relaxed_bare_face": "each element's outermost atom lies at a depth of 0.0 Å for As and 1.1 Å for Ta", "note": "The lattice lengths are the unstrained crystal's, and the bare levels the strained film's.", "bare_work_function_eV": 4.3}, "fit": "9 cells of TaAs(001) on 8 of YAg(100), with [100] along [011], in 104.3 Å² and 136 atoms; the film is strained by −1.0% and −1.0% in the plane and +1.1% along its normal", "values": {"work_of_separation_J_per_m2": 2.37, "shortest_distance_across_A": 2.69, "contact_potential_eV": 0.96}, "standard_errors": {}, "definitions": {"work_of_separation_J_per_m2": "The energy to part the interface into two relaxed slabs, with the film still strained.", "shortest_distance_across_A": "The shortest distance between an atom of the substrate and one of the film.", "contact_potential_eV": "The film's work function less the substrate's, on the bare faces that join."}, "search": ["the learned potential PET-MAD, with D3's dispersion, relaxed 32 placings of 2 pairs of endings, and has a work of separation of 3.93 J/m² for the first joined cell, against its own bare slabs", "YAg ends, before relaxing and in one cell of its face, in Y, Ag at 1.8 Å", "TaAs ends, before relaxing and in one cell of its face, in Ta, As at 1.0 Å, Ta at 2.9 Å"], "other_endings": ["ranked 0.31 J/m² behind, before the first pair was started again, was the pair with YAg ending in Ag, Y at 1.8 Å", "only the first pair of endings was started again, so the others' values aren't given"], "bonding": "shortest distance across 2.69 Å (As–Y, the film's atom first); contacts within 1.17 times their covalent radii and 0.7 Å of both atoms' shortest: As–Y 15.3 per nm² at 2.69–3.08 Å, Ta–Y 3.8 per nm² at 3.26–3.32 Å", "structure": {"cell_A": [[7.22, 7.22, 0.0], [-7.22, 7.22, 0.0], [0.0, 0.0, 38.4]], "symbols": "Ag Y Ag Y Ag Y Ag Y Ag Y Ag Y Ag Y Ag Y Ag Y Ag Y Ag Y Ag Y Ag Y Ag Y Ag Y Ag Y Ag Y Ag Y Ag Y Ag Y Ag Y Ag Y Ag Y Ag Y Ag Y Ag Y Ag Y Ag Y Ag Y Ag Y Ag Y Ag Y As Ta As Ta As Ta As Ta As Ta As Ta As Ta As Ta As Ta As Ta As Ta As Ta As Ta As Ta As Ta As Ta As Ta As Ta As Ta As Ta As Ta As Ta As Ta As Ta As Ta As Ta As Ta As Ta As Ta As Ta As Ta As Ta As Ta As Ta As Ta As Ta", "substrate_atoms": 64, "positions_from_the_learned_potential_A": [[-1.8, 5.42, 6.88], [3.61, 10.83, 8.59], [-1.8, 5.42, 10.42], [-3.61, 3.61, 12.2], [-1.8, 5.42, 14.01], [-3.61, 3.61, 15.82], [-1.81, 5.42, 17.72], [3.61, 10.83, 19.33], [-1.8, 9.03, 6.88], [-3.61, 7.22, 8.59], [-1.8, 9.03, 10.42], [-3.61, 7.22, 12.2], [-1.8, 9.02, 14.01], [-3.61, 7.22, 15.82], [-1.81, 9.03, 17.72], [-3.61, 7.22, 19.33], [1.81, 1.81, 6.88], [-0.0, 14.44, 8.59], [1.81, 1.81, 10.42], [0.0, 0.0, 12.2], [1.8, 1.8, 14.01], [-0.0, 0.0, 15.82], [1.8, 1.81, 17.72], [7.22, 7.22, 19.33], [1.81, 5.42, 6.88], [-0.0, 3.61, 8.59], [1.81, 5.42, 10.42], [0.0, 3.61, 12.2], [1.8, 5.42, 14.01], [-0.0, 3.61, 15.82], [1.8, 5.42, 17.72], [-0.0, 3.61, 19.33], [1.81, 9.03, 6.88], [-0.0, 7.22, 8.59], [1.81, 9.03, 10.42], [0.0, 7.22, 12.2], [1.8, 9.02, 14.01], [-0.0, 7.22, 15.82], [1.8, 9.03, 17.72], [-0.0, 7.22, 19.33], [-5.41, 5.42, 6.88], [-0.0, 10.83, 8.59], [-5.41, 5.42, 10.42], [0.0, 10.83, 12.2], [-5.42, 5.42, 14.01], [-0.0, 10.83, 15.82], [-5.42, 5.42, 17.72], [-0.0, 10.83, 19.33], [5.42, 5.42, 6.88], [-3.61, 10.83, 8.59], [5.42, 5.42, 10.42], [3.61, 3.61, 12.2], [-1.8, 12.64, 14.01], [3.61, 3.61, 15.82], [5.41, 5.42, 17.72], [3.61, 3.61, 19.33], [-1.8, 1.81, 6.88], [3.61, 7.22, 8.59], [-1.8, 1.81, 10.42], [3.61, 7.22, 12.2], [-1.8, 1.8, 14.01], [3.61, 7.22, 15.82], [-1.81, 1.81, 17.72], [3.61, 7.22, 19.33], [0.5, 1.74, 31.52], [-4.31, 8.96, 30.55], [6.52, 7.76, 28.54], [-5.51, 7.76, 27.54], [0.51, 13.78, 25.62], [-4.31, 6.56, 24.62], [2.91, 4.15, 21.79], [0.51, 13.78, 22.88], [2.91, 4.15, 31.52], [-1.9, 11.37, 30.55], [1.71, 2.95, 28.54], [-3.1, 10.17, 27.54], [-4.31, 8.97, 25.62], [-1.9, 8.97, 24.62], [-4.31, 6.56, 21.79], [-1.9, 11.37, 22.88], [5.32, 6.55, 31.52], [0.51, 13.77, 30.55], [4.12, 5.36, 28.54], [-0.7, 12.58, 27.54], [-1.9, 11.37, 25.62], [0.51, 11.37, 24.62], [-1.9, 4.15, 21.79], [5.32, 8.97, 22.88], [-4.31, 6.55, 31.52], [-1.9, 6.55, 30.55], [1.71, 12.58, 28.54], [-3.1, 5.36, 27.54], [2.91, 11.37, 25.62], [-1.9, 4.15, 24.62], [0.51, 11.37, 21.79], [2.91, 6.56, 22.88], [-1.9, 8.96, 31.52], [0.51, 8.96, 30.55], [-3.1, 7.76, 28.54], [-0.7, 7.76, 27.54], [-1.9, 6.56, 25.62], [0.51, 6.56, 24.62], [0.51, 1.75, 21.79], [0.51, 8.97, 22.88], [0.5, 11.37, 31.52], [2.91, 11.37, 30.55], [-0.7, 10.17, 28.54], [1.71, 10.17, 27.54], [0.51, 8.97, 25.62], [2.91, 8.97, 24.62], [5.32, 6.56, 21.79], [-4.31, 8.97, 22.88], [-1.9, 4.15, 31.52], [0.51, 4.15, 30.55], [4.12, 10.17, 28.54], [-0.7, 2.95, 27.54], [5.32, 8.97, 25.62], [0.51, 1.75, 24.62], [-1.9, 8.97, 21.79], [-1.9, 6.56, 22.88], [0.5, 6.55, 31.52], [2.91, 6.55, 30.55], [-0.7, 5.36, 28.54], [1.71, 5.36, 27.54], [0.51, 4.15, 25.62], [2.91, 4.15, 24.62], [0.51, 6.56, 21.79], [2.91, 11.37, 22.88], [2.91, 8.96, 31.52], [5.32, 8.96, 30.55], [1.71, 7.76, 28.54], [4.12, 7.76, 27.54], [2.91, 6.56, 25.62], [5.32, 6.56, 24.62], [2.91, 8.97, 21.79], [0.51, 4.15, 22.88]], "relaxed_positions_A": [[-1.8, 5.42, 6.88], [3.61, 10.83, 8.59], [-1.8, 5.42, 10.42], [-3.61, 3.61, 12.2], [-1.8, 5.42, 14.01], [-3.6, 3.6, 15.89], [-1.81, 5.34, 17.66], [3.49, 10.91, 19.64], [-1.8, 9.03, 6.88], [-3.61, 7.22, 8.59], [-1.8, 9.03, 10.42], [-3.61, 7.22, 12.2], [-1.8, 9.02, 14.01], [-3.66, 7.17, 15.78], [-1.82, 9.01, 17.28], [-3.48, 7.36, 19.3], [1.81, 1.81, 6.88], [-0.0, 14.44, 8.59], [1.81, 1.81, 10.42], [0.0, 0.0, 12.2], [1.8, 1.8, 14.01], [-0.01, 0.01, 15.89], [1.72, 1.8, 17.67], [7.28, 7.1, 19.65], [1.81, 5.42, 6.88], [-0.0, 3.61, 8.59], [1.81, 5.42, 10.42], [0.0, 3.61, 12.2], [1.8, 5.42, 14.01], [-0.02, 3.59, 15.9], [1.79, 5.41, 17.67], [0.1, 3.72, 19.68], [1.81, 9.03, 6.88], [-0.0, 7.22, 8.59], [1.81, 9.03, 10.42], [0.0, 7.22, 12.2], [1.8, 9.02, 14.01], [0.03, 7.18, 15.78], [1.85, 9.03, 17.65], [-0.17, 7.37, 19.28], [-5.41, 5.42, 6.88], [-0.0, 10.83, 8.59], [-5.41, 5.42, 10.42], [0.0, 10.83, 12.2], [-5.42, 5.42, 14.01], [0.03, 10.86, 15.78], [-5.44, 5.4, 17.68], [-0.19, 10.64, 19.3], [5.42, 5.42, 6.88], [-3.61, 10.83, 8.59], [5.42, 5.42, 10.42], [3.61, 3.61, 12.2], [-1.8, 12.64, 14.01], [3.56, 3.65, 15.78], [5.42, 5.47, 17.65], [3.75, 3.45, 19.28], [-1.8, 1.81, 6.88], [3.61, 7.22, 8.59], [-1.8, 1.81, 10.42], [3.61, 7.22, 12.2], [-1.8, 1.8, 14.01], [3.63, 7.24, 15.91], [-1.79, 1.81, 17.86], [3.48, 7.1, 19.62], [0.52, 1.75, 31.42], [-4.29, 8.97, 30.45], [6.54, 7.77, 28.44], [-5.49, 7.77, 27.44], [0.54, 13.77, 25.54], [-4.28, 6.58, 24.52], [2.82, 4.26, 21.69], [0.51, 13.82, 22.87], [2.92, 4.16, 31.42], [-1.89, 11.38, 30.45], [1.73, 2.96, 28.44], [-3.09, 10.18, 27.44], [-4.28, 8.97, 25.48], [-1.88, 8.98, 24.45], [-4.4, 6.46, 21.69], [-1.89, 11.32, 22.65], [5.33, 6.56, 31.42], [0.52, 13.78, 30.45], [4.13, 5.36, 28.44], [-0.68, 12.59, 27.44], [-1.88, 11.37, 25.48], [0.51, 11.37, 24.53], [-1.87, 4.19, 21.73], [5.34, 8.97, 22.77], [-4.3, 6.56, 31.42], [-1.89, 6.56, 30.45], [1.73, 12.58, 28.44], [-3.09, 5.37, 27.44], [2.91, 11.4, 25.54], [-1.89, 4.15, 24.56], [0.63, 11.49, 21.72], [2.96, 6.6, 22.86], [-1.89, 8.97, 31.42], [0.52, 8.97, 30.45], [-3.09, 7.77, 28.44], [-0.68, 7.77, 27.44], [-1.89, 6.58, 25.48], [0.51, 6.58, 24.52], [0.55, 1.76, 21.74], [0.46, 8.97, 22.65], [0.52, 11.38, 31.42], [2.93, 11.38, 30.45], [-0.68, 10.18, 28.44], [1.73, 10.18, 27.44], [0.51, 8.98, 25.48], [2.94, 8.98, 24.55], [5.35, 6.54, 21.72], [-4.22, 8.98, 22.64], [-1.89, 4.16, 31.42], [0.52, 4.16, 30.45], [4.13, 10.18, 28.44], [-0.68, 2.96, 27.44], [5.33, 8.97, 25.53], [0.51, 1.75, 24.56], [-1.87, 8.98, 21.29], [-1.88, 6.64, 22.64], [0.52, 6.56, 31.42], [2.93, 6.56, 30.45], [-0.68, 5.36, 28.44], [1.73, 5.37, 27.44], [0.53, 4.17, 25.54], [2.94, 4.15, 24.52], [0.62, 6.46, 21.7], [2.96, 11.36, 22.87], [2.92, 8.97, 31.42], [5.33, 8.97, 30.45], [1.73, 7.77, 28.44], [4.13, 7.77, 27.44], [2.92, 6.56, 25.53], [5.34, 6.58, 24.55], [2.9, 8.98, 21.71], [0.5, 4.14, 22.88]], "largest_force_eV_per_A": 0.057}, "notes_on_the_results": {"warnings": ["TaAs has few states at its Fermi level, which its faces, strain or doping can therefore move, and it's calculated without spin–orbit coupling.", "The joined cell has rearranged, moving an atom of Ta in TaAs by 2.2 Å, and another search could end elsewhere.", "Alone, the slab of TaAs has rearranged, moving an atom of Ta by 2.1 Å, much as in the joined cell. Its bare levels are that slab's, and the work is measured against it.", "The new slab is one more start, and not a search of the face's reconstructions, and the second joined cell is one more placing. A lower joined cell would have a higher work, and could have another line-up and dipole. The comparison with measurements had each search's own bare slabs and joined cell, so it doesn't test a work that is found this way.", "The pairs of endings were ranked before this one was started again, and another could come first if it were too. The standard errors don't allow for that, or for a tie between endings."]}, "run_times": ["structure search with the learned potential PET-MAD and D3 (136 atoms): 324 s on 16 vCPUs (AMD EPYC).", "r²SCAN+rVV10 relaxation of a slab in our DFT code, 3 runs (72 to 136 atoms): 508 to 1,238 s each on 16 vCPUs (Intel Xeon).", "r²SCAN+rVV10 single point of a slab in our DFT code, 2 runs (136 atoms): 548 to 880 s each on 60 vCPUs (Intel Xeon).", "r²SCAN+rVV10 relaxation of a slab in our DFT code (64 atoms): 285 s on 16 vCPUs (Intel Xeon).", "r²SCAN+rVV10 single point of a slab in our DFT code, 3 runs (64 to 72 atoms): 86 to 343 s each on 16 vCPUs (Intel Xeon).", "r²SCAN+rVV10 relaxation of a slab in our DFT code (64 atoms): 455 s on 16 vCPUs (Intel Xeon).", "r²SCAN+rVV10 single point of a slab in our DFT code, 2 runs (136 atoms): 330 to 337 s each on 32 vCPUs (AMD EPYC).", "r²SCAN+rVV10 single point of a slab in our DFT code, 3 runs (64 to 72 atoms): 74 to 273 s each on 16 vCPUs (AMD EPYC, Intel Xeon).", "r²SCAN+rVV10 relaxation of a slab in our DFT code (72 atoms): 448 s on 8 vCPUs (Intel Xeon).", "search of a film's placings with the learned potential PET-MAD and D3 (136 atoms): 58 s on 16 vCPUs (Intel Xeon).", "r²SCAN+rVV10 relaxation of a slab in our DFT code (136 atoms): 397 s on 16 vCPUs (AMD EPYC)."]}